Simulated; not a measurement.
{"formula": "Fr2RbNiF6", "space_group": "I4/mmm", "property": "refractive index and optical absorption", "method": {"name": "r²SCAN+U by independent particles, moved to HSE06's gap, without excitons, local fields, phonons or spin–orbit coupling", "program": "dft", "known_error": "We have no test on magnets, and in our tests on 54 other crystals with direct gaps over 1.2 eV, it missed the refractive index measured below the gap by 3% on average."}, "notes": ["The onsets share the error of HSE06's gap. In our tests on 44 magnetic insulators of 3d metals, HSE06 missed the measured gap, mostly an edge of absorption, by 0.7 eV on average, and was usually too wide.", "Coordinates of k are in the reciprocal axes of the conventional cell.", "The remaining notes are on the crystal's structure and ground state.", "Nearly all the compounds of Fr from which the hull is built are copies of like elements' compounds, so a missing competing phase is likelier than usual.", "In our tests on five chlorides and bromides, the gap in r²SCAN with a U was up to 1.5 eV too narrow. We have tested no fluoride, whose gap may be several eV too narrow.", "r²SCAN+U can choose the wrong magnetic order, or give one to a crystal that really has none."], "caution": "Some of these results are doubtful; see the notes after them.", "structure": {"cell": {"a": 6.411, "c": 9.431}, "sites": [["Fr", "4d", 0, 0.5, 0.25], ["Rb", "2a", 0, 0, 0], ["Ni", "2b", 0, 0, 0.5], ["F", "4e", 0, 0, 0.2862], ["F", "8h", 0.2986, 0.2986, 0]], "relaxed_in": "r²SCAN+U (U = 2.4 eV on Ni)", "starting_structure": "a guess, made by putting other elements into another crystal's structure, with its cell estimated from like compounds, by learned potentials and a fit to DFT's volumes"}, "values": {"refractive_index_at_long_wavelengths": 1.59, "electronic_permittivity": 2.51, "refractive_index_at_589_nm": 1.6, "refractive_index_at_589_nm_by_polarisation": {"across c": 1.63, "along c": 1.56}, "birefringence_at_long_wavelengths": 0.059, "birefringence_at_589_nm": 0.068, "abbe_number": 44, "onset_of_direct_absorption_at_1_per_μm_eV": 3.19, "onset_above_band_gap_eV": 0.13, "onset_of_direct_absorption_at_10_per_μm_eV": 5.29, "direct_absorption_at_589_nm_per_μm": 0, "efficiency_of_an_ideal_solar_cell_0.5_μm_thick_by_direct_absorption_percent": 1.0}, "ground_state": {"method": "r²SCAN+U", "program": "dft", "energy_above_hull_meV_per_atom": 0, "magnetic_order": "ferromagnetic", "kind_of_order_is_decided_in_this_method": false}, "notes_on_the_results": {"notes": ["Every transition is moved up by 1.88 eV, which makes the least direct gap 3.12 eV, as in HSE06. The band gap in HSE06 is 3.06 eV, and without phonons nothing is absorbed between the two.", "The transition across r²SCAN+U's least direct gap, at the zone-boundary point k = (0.5, 0.5, 0.5), is forbidden or nearly so: its Kane energy 2|p|²/m is under 0.01 eV. No transition at that point up to 3.0 eV higher has a mean Kane energy of 1 eV.", "Some polarisation reaches 1 per μm at 3.17 eV, but from 3.38 to 4.25 eV none does, and only at 6.46 eV do they all. By axis, it is first reached at 3.17 eV across c and 6.46 eV along c. In between, the strongest absorption falls back to 0.00 per μm, at 3.56 eV.", "Up to 10 eV, the mean ε₂, smoothed by 0.1 eV, has peaks of 0.70 at 5.4 eV, 2.4 at 6.6 eV, 1.6 at 8.2 eV and 0.40 at 9.2 eV.", "Sunlight (AM1.5G) offers 1.5 mA/cm² above the band gap of 3.06 eV, of which a film 500 nm thick on a mirror, with no reflection at its front, absorbs 0.4 by direct transitions. With only the radiative loss of a perfect absorber with that gap, a film's efficiency would be 1.0%. That is as uncertain as the absorption near the edge.", "The shift exceeds the gap that it corrects, so the strength of the absorption near the edge is uncertain. Where that absorption is strong, the index is uncertain too, even at long wavelengths. In a magnet one shift for all transitions is crude, and those within an ion's own shell, which colour many such crystals, are missing.", "A weaker band lies below the main absorption, and the onset at 1 per μm may be either's.", "The remaining notes are on the crystal's structure and ground state.", "The magnetic order is undecided, since the lowest states are too close to rank with confidence."]}, "run_times": {"this_property": ["HSE06 single point with band energies (10 atoms, 75 k-points, bands at 5 k-points, spin-polarised): 35 s on 32 vCPUs (Intel Xeon).", "r²SCAN+U single point with independent-particle optics, 2 runs (10 atoms, 6×6×6 k-mesh, spin-polarised): 30 s (1 k-point for the optics, 20 empty bands) and 3.9 min (44 empty bands, k·p interpolation between the k-points) on 4 vCPUs (AMD EPYC).", "Together these used 36 vCPU-minutes."]}}